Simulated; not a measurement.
{"material": "amorphous InGaZnO₄", "defect": "Cu in place of In", "method": "These results are calculated by density functional theory, in the hybrid HSE06 unless a key names another functional. The film is modelled by 6 periodic cells, with no surface, which were chosen from 8 for a low energy and a wide gap. First the learned potential PET-MAD-S 1.6 quenched them from the melt at about 60 K/ps, with springs to keep hot anions from pairing. r²SCAN then aged each by keeping whichever of over 100 local disturbances lowered it, and r²SCAN+rVV10 relaxed it to zero stress. Plain r²SCAN then relaxed its atoms once more. Each site is a random In atom of a cell. The film only relaxes about the defect, and isn't melted or annealed with it, so an impurity that was there during growth may be bonded otherwise. Our plane-wave PAW DFT code relaxed each charge at fixed volume and spin, first in r²SCAN (500 eV) from distorted starts and from the neighbouring charges' structures, and then in HSE06 (450 eV) from the best of those, and at some sites also from the bond that two holes make in the cell with nothing added, at the k-point (¼, ¼, ¼), with Γ too for the band edges. Spin–orbit coupling and zero-point motion are left out. Charged cells have Kumagai and Oba's correction, and vertical levels that of Gake et al., both in our own code, with the film's dielectric constants from perturbation theory in r²SCAN, at Γ in one to three of its cells. A carrier that is trapped away from the defect gets a point charge of its own, even in a neutral cell. Where such a neutral has one pair and no spin, the defect's point charge is shifted by the dipole of the ions' moves. With a distant carrier the correction is rough, and can be off by more than the error stated below.", "known_error": "In our tests, mostly on vacancies, H and main-group guests in oxides and nitrides, a site's thermodynamic level in HSE06 moved by 0.05 eV in VASP at the same structures (root mean square), by 0.2 in a cell four times as large, and by 0.2 with 60% more starts, which moved a mean of six sites by 0.1. Most hardly moved, and a few by 1 eV or more. Those starts moved HSE06's vertical levels by 0.4 eV, and formation energies in both HSE06 and r²SCAN by 0.2, apart from two sites in Si₃N₄. Where we compared them, HSE06's gaps of such cells lay from about 1.5 eV under measured ones (SiO₂ and AlN) to about 1 over (Nb₂O₅), so whether a level near an edge is in a real film's gap isn't settled.", "check_against_measurements": "In HSE06, eleven vertical levels in amorphous oxides were 0.9 eV from measured absorption, photoemission and detrapping energies (root mean square), which misses our bar of 0.6, though an absorption also has the attraction that these leave out. The error in a change was 1.2 eV, against 2.1 for predicting none. HSE06's thermodynamic levels in two silicate glasses failed against redox potentials in melts: under 80% of pairs were in order, and changes were worse than predicting none. A melt compensates each charge and these cells don't, and the errors follow the defect's charge, by about 1 eV for each unit.", "definitions": "A level is the Fermi level at which two relaxed charges are equal in energy, whatever barrier lies between them. A vertical level keeps the atoms of its first charge, and has no attraction between electron and hole. Each method's edges are its own highest filled and lowest empty levels of the same cell with nothing added. They can be tail states, and they and the film's own traps can lie on the miscoordinated atoms that a fast quench leaves. U is the level at which a charge gains an electron less that at which it loses one. It is given only at sites where every carrier is on or beside the defect, and the spin on the Cu changes in both steps with no bond between anions made or broken, so its mean needn't be the difference of the mean levels. A carrier counts as spread if under about half of it lies in a sphere of 15 atoms' volume. So small a cell can't hold a shallow, hydrogen-like state. A state with no unpaired electron is spin-restricted. Some vertical levels' final states were also tried with two unpaired electrons, of parallel or opposed spins, and the lowest that is on or beside the defect counts. Each method has its own state of each charge, which is the lowest that it found before any correction, except that one with a spread carrier has to be 0.7 eV lower to count, and one with a carrier trapped elsewhere 0.5 eV. Charges that weren't tried can be lower, as the film itself can trap further carriers. A bond is any contact within 0.45 Å of the covalent radii's sum that no third atom bridges at over 80°. But two cations, or two anions, that have two N or O neighbours in common count as bonded only if they share a filled orbital near the gap. Formation energies have the Fermi level at the method's own valence edge, and exchange atoms with fcc Cu and tetragonal In. They leave out what the glass itself gained, where undoing the defect shows a gain. If the Cu held all the change, its formal valence would be the charge plus 3. An atom's spin or share is that in its Voronoi cell. Where a state lists contacts between the film's cations, two that have an N or O neighbour in common appear only if they share a filled orbital near the gap. A real bond can be missing from that list.", "charges_tried": ["+1", "0", "−1", "−2"], "site": "2 of 6", "place_angstrom": [5.58, 7.35, 9.18], "bonds_of_the_In_that_was_there_in_r2scan": "O at 2.10, O at 2.12, O at 2.13, O at 2.14, O at 2.15 Å", "the_host_cells_atoms_by_number_of_bonds_in_r2scan": {"Ga": {"4": 6, "5": 8, "6": 1}, "In": {"5": 10, "6": 5}, "O": {"3": 24, "4": 36}, "Zn": {"4": 9, "5": 6}}, "structure_before_relaxing_made_from_the_r2scan_host": {"lattice_angstrom": [[10.762, 0.066, 0.097], [0.063, 10.805, 0.177], [0.095, 0.18, 10.939]], "positions_angstrom": {"Ga1": [2.59, 1.94, 9.95], "Ga2": [9.46, 5.18, 1.3], "Ga3": [8.39, 5.13, 3.94], "Ga4": [1.26, 4.55, 8.1], "Ga5": [6.29, 9.72, 11.12], "Ga6": [4.01, 0.73, 1.12], "Ga7": [6.74, 2.55, 2.58], "Ga8": [10.68, 6.8, 5.81], "Ga9": [8.2, 8.57, 4.91], "Ga10": [0.87, 7.82, 10.65], "Ga11": [3.27, 10.95, 4.59], "Ga12": [10.82, 9.31, 8.26], "Ga13": [5.03, 8.96, 6.16], "Ga14": [10.84, 10.17, 5.41], "Ga15": [7.65, 3.0, 7.92], "In16": [9.28, 6.02, 9.02], "In17": [0.11, 2.49, 3.29], "In18": [4.53, 4.32, 8.61], "In19": [1.58, 4.73, 0.12], "In20": [3.79, 6.86, 1.08], "In21": [5.02, 1.25, 7.4], "In22": [2.47, 7.81, 7.76], "In23": [6.45, 4.66, 0.59], "In24": [7.12, 6.26, 6.6], "In25": [9.94, 1.98, 0.24], "In26": [10.5, 1.49, 8.12], "In27": [7.66, 9.73, 8.04], "In28": [9.11, 10.71, 2.88], "In29": [1.54, -0.77, 1.87], "O30": [0.79, 1.58, 9.8], "O31": [6.65, 2.2, 6.33], "O32": [8.01, 4.81, 7.81], "O33": [10.56, 5.55, 7.14], "O34": [3.7, 5.92, 4.23], "O35": [1.93, 3.27, 3.97], "O36": [2.5, 5.78, 7.56], "O37": [8.74, 2.41, 9.47], "O38": [5.19, 3.3, 3.35], "O39": [0.21, 6.23, 1.0], "O40": [3.24, 0.99, 2.78], "O41": [0.17, 4.73, 9.59], "O42": [0.91, 6.65, 4.17], "O43": [9.47, 10.35, 9.03], "O44": [1.7, 10.01, 4.28], "O45": [2.45, 6.85, 10.43], "O46": [6.78, 5.02, 4.88], "O47": [5.78, 6.3, 1.88], "O48": [5.98, 2.78, 8.81], "O49": [10.55, 3.63, 1.44], "O50": [3.52, 1.16, 5.84], "O51": [9.92, 0.97, 4.46], "O52": [4.34, 8.73, 8.19], "O53": [4.11, 3.74, 6.53], "O54": [4.89, 8.53, 10.82], "O55": [5.25, 6.01, 7.52], "O56": [10.02, 9.07, 4.0], "O57": [6.51, 7.97, 5.59], "O58": [0.98, 3.03, 7.03], "O59": [4.65, 9.75, 4.46], "O60": [8.87, 6.41, 2.65], "O61": [7.66, 8.47, 0.38], "O62": [3.41, 2.37, 0.53], "O63": [7.3, 1.08, 3.52], "O64": [8.87, 6.82, 5.34], "O65": [8.54, 0.46, 0.73], "O66": [9.07, 2.29, 6.86], "O67": [7.85, 4.05, 2.41], "O68": [2.81, 10.54, 0.41], "O69": [7.53, 7.61, 8.38], "O70": [5.66, 10.69, 1.51], "O71": [9.84, 4.11, 4.41], "O72": [6.04, 10.35, 6.89], "O73": [6.3, 2.59, 0.79], "O74": [10.92, 0.94, 1.97], "O75": [0.5, 8.24, 6.59], "O76": [1.64, 9.1, 9.21], "O77": [10.29, 7.79, 9.43], "O78": [2.63, 3.78, 9.35], "O79": [3.59, 0.92, 8.82], "O80": [8.37, 5.52, 10.86], "O81": [0.57, 10.71, 7.01], "O82": [2.87, 4.91, 1.76], "O83": [3.44, 7.96, 5.93], "O84": [5.09, 5.59, 10.27], "O85": [6.61, 10.75, 9.64], "O86": [8.71, 9.92, 6.14], "O87": [10.83, 8.96, 1.07], "O88": [7.55, 9.1, 3.23], "O89": [2.63, 8.15, 2.28], "Zn90": [9.31, 9.74, 10.92], "Zn91": [3.38, 3.04, 2.48], "Zn92": [2.5, 2.79, 5.85], "Zn93": [7.36, 7.53, 2.01], "Zn94": [2.01, 5.19, 3.55], "Zn95": [7.1, 1.61, 10.35], "Zn96": [2.75, 7.88, 4.16], "Zn97": [6.07, 10.35, 3.41], "Zn98": [5.56, 3.35, 5.28], "Zn99": [5.35, 5.39, 3.52], "Zn100": [10.04, 3.86, 6.28], "Zn101": [10.63, 7.55, 2.73], "Zn102": [8.13, 1.13, 5.47], "Zn103": [3.49, 9.87, 9.66], "Zn104": [3.84, 5.79, 6.11], "Cu105": [5.58, 7.35, 9.18]}}, "gap_in_hse06_ev": 2.61, "gap_in_r2scan_ev": 1.39, "levels": [{"charges": "+1/0", "above_valence_edge_in_hse06_ev": 1.35, "below_conduction_edge_in_hse06_ev": 1.26, "above_valence_edge_in_r2scan_ev": -0.21}, {"charges": "0/−1", "above_valence_edge_in_hse06_ev": 1.37, "below_conduction_edge_in_hse06_ev": 1.25, "above_valence_edge_in_r2scan_ev": 0.94}, {"charges": "−1/−2", "above_valence_edge_in_hse06_ev": 3.34, "below_conduction_edge_in_hse06_ev": -0.73, "above_valence_edge_in_r2scan_ev": 2.32, "notes_on_hse06": ["Here it lies above the conduction edge, so charge −2 is at best metastable."]}], "vertical_levels": [{"from_charge": "0", "to_charge": "−1", "above_valence_edge_in_hse06_ev": 2.56, "below_conduction_edge_in_hse06_ev": 0.06}, {"from_charge": "−1", "to_charge": "0", "above_valence_edge_in_hse06_ev": 0.22, "below_conduction_edge_in_hse06_ev": 2.39}, {"from_charge": "−2", "to_charge": "−1", "above_valence_edge_in_hse06_ev": 1.64, "below_conduction_edge_in_hse06_ev": 0.98}], "u_by_charge_in_hse06_ev": {"−1": 1.97}, "states_in_hse06": [{"charge": "+1", "unpaired_electrons": 1, "carriers": "on or beside the defect", "lowest_of_the_charges_tried_at_fermi_levels": "below 1.35 eV", "formation_energy_in_r2scan_ev": 2.96, "correction_included_in_hse06_ev": 0.04, "bonds_of_the_added_Cu": "O at 1.94, O at 1.95, O at 1.96, O at 1.98 Å", "new_bonds_between_anions": ["O52–O72 at 1.44 Å"], "atoms_with_most_spin": [{"atom": "Cu105", "spin": 0.7}], "other_minima": [{"uncorrected_energy_over_this_in_hse06_ev": 0.8, "unpaired_electrons": 1, "carriers": "some trapped elsewhere in the film"}, {"uncorrected_energy_over_this_in_hse06_ev": 1.33, "unpaired_electrons": 3}, {"uncorrected_energy_over_this_in_hse06_ev": 1.5, "unpaired_electrons": 3, "carriers": "some trapped elsewhere in the film"}, {"uncorrected_energy_over_this_in_hse06_ev": 1.52, "unpaired_electrons": 3}], "unpaired_electrons_tried_in_either_method": [1, 3], "starts": {"HSE06": 8, "r²SCAN": 18}, "largest_force_ev_per_angstrom": 0.008, "relaxed_positions_of_atoms_that_moved_over_0.15_angstrom": {"Ga1": [2.58, 2.06, 9.83], "Ga5": [6.18, 9.61, 10.9], "Ga7": [6.79, 2.68, 2.51], "Ga10": [0.82, 7.7, 10.76], "Ga11": [3.39, 11.04, 4.53], "Ga13": [5.09, 8.77, 5.64], "Ga14": [10.99, 10.26, 5.34], "Ga15": [7.73, 3.06, 8.2], "In22": [2.48, 7.85, 7.62], "In27": [7.7, 9.58, 8.1], "O31": [6.34, 1.63, 6.03], "O32": [7.91, 4.84, 7.96], "O36": [2.35, 5.85, 7.36], "O40": [3.54, 1.15, 2.79], "O44": [1.8, 10.1, 4.21], "O48": [5.97, 2.74, 8.65], "O50": [3.37, 1.06, 5.94], "O52": [4.53, 8.91, 8.25], "O54": [4.78, 8.45, 10.67], "O55": [5.14, 6.15, 7.55], "O57": [6.5, 7.75, 5.28], "O59": [4.84, 9.94, 4.3], "O63": [7.4, 1.17, 3.33], "O66": [8.86, 2.33, 6.9], "O69": [7.74, 7.55, 8.23], "O70": [5.68, 10.76, 1.21], "O72": [5.36, 9.63, 7.32], "O76": [1.74, 9.06, 9.09], "O83": [3.41, 8.13, 5.84], "O85": [6.62, 10.74, 9.48], "O86": [8.23, 9.93, 6.13], "Zn95": [7.18, 1.45, 10.52], "Zn96": [2.66, 7.75, 4.13], "Zn97": [6.19, 10.49, 3.1], "Zn103": [3.37, 9.88, 9.79], "Cu105": [5.16, 7.27, 9.16]}}, {"charge": "0", "unpaired_electrons": 0, "carriers": "on or beside the defect", "lowest_of_the_charges_tried_at_fermi_levels": "above 1.35 eV and below 1.37 eV", "formation_energy_in_r2scan_ev": 2.75, "bonds_of_the_added_Cu": "O at 1.77, O at 1.83, O at 1.86, O at 1.86 Å", "other_minima": [{"uncorrected_energy_over_this_in_hse06_ev": 0.29, "unpaired_electrons": 2}, {"uncorrected_energy_over_this_in_hse06_ev": 1.22, "unpaired_electrons": 0}, {"uncorrected_energy_over_this_in_hse06_ev": 1.81, "unpaired_electrons": 2, "carriers": "some away from the defect"}], "unpaired_electrons_tried_in_either_method": [0, 2], "starts": {"HSE06": 4, "r²SCAN": 13}, "largest_force_ev_per_angstrom": 0.03, "relaxed_positions_of_atoms_that_moved_over_0.15_angstrom": {"Ga1": [2.58, 2.1, 9.8], "Ga5": [6.21, 9.59, 10.92], "Ga13": [5.13, 8.96, 5.83], "In21": [5.07, 1.09, 7.48], "In24": [7.03, 6.31, 6.72], "O32": [7.76, 4.79, 7.96], "O33": [10.39, 5.48, 7.18], "O36": [2.23, 5.92, 7.3], "O40": [3.43, 1.11, 2.75], "O52": [4.27, 8.64, 8.47], "O54": [4.9, 8.28, 10.79], "O55": [5.07, 6.23, 7.73], "O57": [6.51, 7.85, 5.4], "O59": [4.73, 9.83, 4.25], "O68": [2.83, 10.37, 0.52], "O69": [7.81, 7.56, 8.19], "O70": [5.65, 10.68, 1.26], "O72": [5.93, 10.15, 6.92], "O78": [2.68, 3.91, 9.25], "O83": [3.47, 8.18, 5.94], "Zn97": [6.13, 10.43, 3.15], "Zn103": [3.3, 9.92, 9.68], "Cu105": [4.95, 7.23, 9.29]}}, {"charge": "−1", "unpaired_electrons": 1, "carriers": "on or beside the defect", "lowest_of_the_charges_tried_at_fermi_levels": "above 1.37 eV", "formation_energy_in_r2scan_ev": 3.69, "correction_included_in_hse06_ev": 0.2, "bonds_of_the_added_Cu": "O at 1.92, O at 1.96, O at 1.97, O at 1.98 Å", "atoms_with_most_spin": [{"atom": "Cu105", "spin": 0.7}], "unpaired_electrons_tried_in_either_method": [1], "starts": {"HSE06": 1, "r²SCAN": 10}, "largest_force_ev_per_angstrom": 0.016, "relaxed_positions_of_atoms_that_moved_over_0.15_angstrom": {"Ga5": [6.24, 9.61, 10.99], "O40": [3.41, 1.04, 2.81], "O54": [4.83, 8.47, 10.68], "O69": [7.82, 7.56, 8.23], "Cu105": [5.09, 7.27, 9.15]}}, {"charge": "−2", "unpaired_electrons": 0, "carriers": "on or beside the defect", "formation_energy_in_r2scan_ev": 6.01, "correction_included_in_hse06_ev": 0.59, "bonds_of_the_added_Cu": "O at 1.91, O at 1.92, O at 2.42, In at 2.95 Å", "other_minima": [{"uncorrected_energy_over_this_in_hse06_ev": 0.22, "unpaired_electrons": 2, "carriers": "some away from the defect"}, {"uncorrected_energy_over_this_in_hse06_ev": 0.31, "unpaired_electrons": 0}], "unpaired_electrons_tried_in_either_method": [0, 2], "starts": {"HSE06": 3, "r²SCAN": 12}, "largest_force_ev_per_angstrom": 0.021, "relaxed_positions_of_atoms_that_moved_over_0.15_angstrom": {"Ga2": [9.27, 5.08, 1.35], "Ga5": [6.18, 9.57, 10.85], "Ga13": [5.16, 8.99, 6.01], "In18": [4.37, 4.56, 8.62], "In19": [1.44, 4.72, 0.19], "In20": [3.85, 6.78, 0.93], "In21": [4.95, 0.78, 7.38], "In22": [2.66, 8.01, 7.59], "In23": [6.38, 4.28, -0.04], "In27": [7.79, 9.57, 7.99], "O31": [6.39, 2.23, 6.66], "O32": [8.22, 4.73, 7.65], "O34": [3.67, 5.75, 4.21], "O36": [2.54, 5.93, 7.66], "O39": [0.02, 6.18, 1.0], "O40": [3.56, 1.1, 2.81], "O44": [1.71, 10.19, 4.26], "O45": [2.34, 6.78, 10.53], "O47": [5.66, 6.53, 1.99], "O48": [6.1, 3.39, 9.12], "O52": [4.28, 9.45, 7.66], "O53": [3.98, 3.86, 6.58], "O54": [4.71, 8.57, 10.45], "O55": [5.27, 6.17, 7.55], "O66": [8.91, 2.19, 6.87], "O67": [7.99, 4.0, 2.53], "O68": [2.7, 10.54, 0.53], "O69": [7.85, 7.52, 8.21], "O70": [5.63, 10.55, 1.29], "O72": [6.48, 10.42, 6.59], "O73": [6.41, 2.44, 0.88], "O75": [0.65, 8.29, 6.56], "O79": [3.72, 0.99, 8.99], "O82": [2.73, 4.8, 1.79], "O83": [3.6, 7.85, 5.76], "O84": [4.85, 5.55, 10.46], "O85": [6.64, 10.74, 9.46], "O86": [8.95, 9.73, 6.13], "Zn95": [7.25, 1.37, 10.5], "Zn96": [2.91, 7.66, 4.01], "Zn97": [6.07, 10.36, 3.22], "Zn98": [5.45, 3.34, 5.41], "Zn100": [9.83, 3.94, 6.44], "Zn102": [7.88, 1.0, 5.59], "Zn103": [3.37, 9.94, 9.74], "Cu105": [5.19, 7.43, 8.98]}}]}